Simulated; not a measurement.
{"formula": "As2O2Cl6", "space_group": "P2_1/c", "property": "Bader charges", "method": {"name": "r²SCAN+rVV10, with Bader's analysis of the density", "program": "our DFT code", "known_error": "In our tests on over 100 crystals, our DFT code's and VASP's mean charges of an element differed by 0.01 e in the median, and by about 0.3 e at most, in perchlorates, where our DFT code's match a calculation with all the electrons."}, "notes": ["Sites are numbered by element in the order of the structure's list, and are given only where an element's atoms differ by 0.05 e or more.", "A Bader charge is not an oxidation state: in a salt it's usually smaller, and in an alloy it also counts how the atoms share the space.", "Our own script averages the atoms' charges, and gives any maximum of the density on a bond between two like atoms of a non-metal or metalloid to those atoms.", "The remaining notes are on the crystal's structure and ground state.", "In a crystal of molecules, the gap in r²SCAN+rVV10 was typically 35 to 45% narrower than by G₀W₀ in our tests."], "caution": "The crystal's structure or ground state is in some doubt; see the notes after the results.", "values": {"mean_charges_e": {"As": 2.25, "O": -1.09, "Cl": -0.39}, "charges_of_unlike_sites_e": {"Cl1": -0.36, "Cl2": -0.43, "Cl3": -0.37}, "mean_basin_volumes_Å3": {"As": 9.3, "O": 14.9, "Cl": 30.2}}, "structure": {"cell": {"a": 8.041, "b": 6.065, "c": 10.181, "beta": 112.21}, "sites": [["As", "4e", 0.1602, 0.0597, 0.4884], ["O", "4e", 0.0211, 0.6925, 0.9938], ["Cl", "4e", 0.1552, 0.5407, 0.7866], ["Cl", "4e", 0.2963, 0.1242, 0.9901], ["Cl", "4e", 0.3819, 0.5724, 0.1625]], "relaxed_in": "r²SCAN+rVV10", "starting_structure": "a calculated one from the Materials Project"}, "ground_state": {"method": "r²SCAN+rVV10", "program": "our DFT code", "energy_above_hull_meV_per_atom": 0, "magnetic_order": "none"}, "notes_on_the_results": {"notes": ["The remaining notes are on the crystal's structure and ground state.", "Learned potentials relaxed some other structures of this formula and put them higher, and DFT didn't calculate them, so one may still be lower."]}, "run_times": {"this_property": ["Our DFT code, r²SCAN+rVV10 single point with Bader charges (20 atoms, 100 k-points): 20 s on 16 vCPUs (AMD EPYC)."]}}